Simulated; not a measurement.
{"formula": "LiP", "space_group": "P2_1/c", "property": "Seebeck coefficient against doping and temperature", "of": {"carriers": "electrons"}, "method": {"name": "Boltzmann equation at a constant relaxation time, on r²SCAN's bands with spin–orbit coupling", "program": "The DFT code and BoltzTraP2 26.3.1", "known_error": "In our only tests with gaps over 1 eV in r²SCAN, on three oxides and TiCoSb, whose gaps reach 2.2 eV, it fell short of all 14 measured coefficients, typically by a third. Our checks add no k-points between the lines that a note describes, so a value can occasionally be off by several times what they show, above all where many bands cross near an edge, as in a supercell."}, "notes": ["Each mass is that of one parabolic band with as many electrons and the same conductivity or Seebeck coefficient. Those are of the electrons alone, and count the undoped crystal's own among them.", "The values without an axis are for grains of all orientations side by side. In so low a symmetry the axes are the conductivity's principal ones, which are found anew at each doping and temperature.", "While one sign of carrier conducts, the coefficient depends on how the relaxation time changes with energy, and not on its length. The second set of values has scattering in proportion to the density of states, which in doped crystals missed measurements by more, nearly always falling short, and sometimes had the wrong sign.", "Doping only moves the Fermi level in the static crystal's bands, which is crude at 10²¹ per cm³. Phonon drag and polarons are left out, and whether the crystal can be so doped or so heated isn't calculated.", "The remaining notes are on the crystal's structure and ground state.", "The gap in r²SCAN is typically 20 to 30% too narrow, by our tests."], "caution": "Some of these results are doubtful; see the notes after them.", "values": {"net_doping_per_cm3": [1e+18, 1e+19, 1e+20, 1e+21], "seebeck_coefficient_microvolt_per_K": {"300 K": [-428, -237, -91, -54], "600 K": [-548, -354, -186, -96], "900 K": [-600, -444, -262, -129]}, "seebeck_coefficient_with_scattering_by_density_of_states_microvolt_per_K": {"300 K": [-374, -183, -34, -1], "600 K": [-462, -266, -87, -8], "900 K": [-515, -331, -144, -30]}, "seebeck_coefficient_by_axis_microvolt_per_K": {"best conducting": {"300 K": [-437, -245, -97, -55], "600 K": [-560, -364, -195, -97], "900 K": [-620, -453, -270, -131]}, "second": {"300 K": [-417, -225, -74, -56], "600 K": [-520, -324, -154, -97], "900 K": [-587, -412, -232, -127]}, "third": {"300 K": [-439, -248, -118, -48], "600 K": [-588, -393, -225, -89], "900 K": [-561, -475, -288, -124]}}, "conductivity_over_relaxation_time_1e18_per_ohm_m_s": {"300 K": [0.053, 0.52, 4.5, 27], "600 K": [0.044, 0.43, 3.9, 25], "900 K": [0.036, 0.34, 3.2, 24]}, "conductivity_over_relaxation_time_by_axis_1e18_per_ohm_m_s": {"best conducting": {"300 K": [0.071, 0.71, 6.7, 45], "600 K": [0.064, 0.64, 5.9, 42], "900 K": [0.055, 0.53, 5.0, 39]}, "second": {"300 K": [0.069, 0.67, 5.0, 21], "600 K": [0.049, 0.48, 3.8, 19], "900 K": [0.035, 0.33, 2.9, 18]}, "third": {"300 K": [0.017, 0.17, 1.7, 15], "600 K": [0.018, 0.18, 1.8, 15], "900 K": [0.018, 0.17, 1.7, 14]}}, "undoped_seebeck_coefficient_microvolt_per_K": {"600 K": 47, "900 K": 81}, "undoped_seebeck_coefficient_with_scattering_by_density_of_states_microvolt_per_K": {"600 K": -548, "900 K": -291}, "undoped_seebeck_coefficient_by_axis_microvolt_per_K": {"best conducting": {"600 K": -90, "900 K": -70}, "second": {"600 K": 466, "900 K": 464}, "third": {"600 K": -508, "900 K": -432}}, "undoped_conductivity_over_relaxation_time_1e18_per_ohm_m_s": {"600 K": 0.00017, "900 K": 0.011}, "undoped_conductivity_over_relaxation_time_by_axis_1e18_per_ohm_m_s": {"best conducting": {"600 K": 0.00022, "900 K": 0.014}, "second": {"600 K": 0.00019, "900 K": 0.013}, "third": {"600 K": 8.9e-05, "900 K": 0.0055}}, "undoped_carriers_of_each_sign_per_cm3": {"600 K": 1900000000000000.0, "900 K": 1.5e+17}, "fermi_level_above_the_conduction_band_bottom_eV": {"300 K": [-0.06, 0.0, 0.11, 0.31], "600 K": [-0.19, -0.07, 0.07, 0.29], "900 K": [-0.36, -0.18, 0.01, 0.26]}, "conductivity_mass_in_electron_masses": {"300 K": [0.53, 0.54, 0.63, 1.0], "600 K": [0.65, 0.66, 0.73, 1.1], "900 K": [0.82, 0.82, 0.88, 1.2]}, "seebeck_mass_in_electron_masses": {"300 K": [0.6, 0.61, 0.7, 1.8], "600 K": [0.77, 0.78, 0.91, 1.7], "900 K": [1.0, 1.1, 1.2, 1.6]}, "highest_power_factor_over_relaxation_time_1e10_W_per_m_K2_s": {"300 K": 7.9, "600 K": 23, "900 K": 39}, "doping_at_that_power_factor_per_cm3": {"300 K": 1e+21, "600 K": 1e+21, "900 K": 1e+21}, "seebeck_coefficient_at_that_power_factor_microvolt_per_K": {"300 K": -54, "600 K": -96, "900 K": -129}, "with_a_coefficient_of_at_least_100_microvolt_per_K": {"highest_power_factor_over_relaxation_time_1e10_W_per_m_K2_s": {"300 K": 3.7, "600 K": 23}, "doping_at_that_power_factor_per_cm3": {"300 K": 6e+19, "600 K": 9e+20}, "seebeck_coefficient_at_that_power_factor_microvolt_per_K": {"300 K": -112, "600 K": -101}}, "gap_of_these_bands_eV": 1.1}, "structure": {"cell": {"a": 5.602, "b": 4.948, "c": 10.236, "beta": 117.98}, "sites": [["Li", "4e", 0.2159, 0.1132, 0.329], ["Li", "4e", 0.2266, 0.6587, 0.5308], ["P", "4e", 0.3059, 0.157, 0.6127], ["P", "4e", 0.3167, 0.6057, 0.2923]], "relaxed_in": "r²SCAN", "starting_structure": "a measured one from the Crystallography Open Database"}, "ground_state": {"method": "r²SCAN", "program": "dft", "energy_above_hull_meV_per_atom": 0, "magnetic_order": "none"}, "notes_on_the_results": {"notes": ["The undoped crystal's own electrons and holes change the coefficient by 10 μV/K or more up to 10¹⁸ per cm³ at 900 K, and the second set's often at heavier doping and lower temperature too. Those values hang on the gap, and on giving electrons and holes the same relaxation time. r²SCAN usually makes a gap too narrow. HSE06 gives these bands a gap of 1.49 eV.", "The bands have a gap of 1.10 eV, against a gap of 1.10 eV without spin–orbit coupling.", "Within 0.3 eV of their bottom, the conduction bands have minima at Γ (one valley), at the zone-boundary point k = (0.5, 0, 0) (one valley, 0.15 eV higher) and at a point near k = (0.07, 0, 0.1) (2 valleys, 0.24 eV higher). Here k is in the reciprocal axes of the conventional cell. Valleys with a barrier of under 15 meV between them count as one. Where two bands cross, the interpolation can make the crossing look like a valley.", "The sums count the calculated bands' states within 1.2 eV of the band edges, with BoltzTraP2's limit on the Fermi function's argument (fd._FD_XMAX) set to 60. For the second set, our script finds the mean squared velocity at each energy in bins of 0.005 meV, on up to eight randomly shifted k-meshes.", "BoltzTraP2 interpolated the bands from 1,509 k-points that symmetry leaves distinct, and misses further points near the edges by about 1 meV. The crystal's lattice planes lie up to 9.0 Å apart, so each k-point near a band edge was put on a line of 12 across the zone, at right angles to those planes. As a check, the sums were repeated with lines of half as many, and with a Fourier series that is smoother from one line to the next, each time with other random shifts. That changes the given tables of Seebeck coefficients and conductivities by 3% or less, with a coefficient's size taken as at least 86 μV/K and at most 500.", "The undoped values hang on the gap, and the coefficient above all on the assumption that electrons and holes have the same relaxation time. At 600 and 900 K the two sets disagree even in its sign, so the bands alone don't settle it. At 600 K they hold only for a perfect crystal, since a real one's defects can outnumber so few carriers. At 300 K so few carriers cross the gap that they aren't given.", "The highest power factor is sought among the dopings of 10¹⁷ to 10²¹ per cm³ that give the coefficient the carriers' own sign, and leave the Fermi level within 0.5 eV of the gap. At 300, 600 and 900 K it is still rising at one of those limits. At 300 and 600 K its coefficient is under 100 μV/K in size, so the carriers' own conduction of heat would leave a poor thermoelectric."]}, "run_times": {"this_property": ["r²SCAN+SOC single point with band energies, 3 runs (16 atoms, 36 k-points): from 14 s (bands at 48 k-points) to 24 s (bands at 262 k-points) on 16 vCPUs (AMD EPYC), summing to 61 s.", "r²SCAN+SOC single point with band energies, 5 runs (16 atoms, 36 k-points): from 54 s (bands at 204 k-points) to 3.2 min (bands at 203 k-points) on 16 vCPUs (Intel Xeon), summing to 7.8 min.", "BoltzTraP2, band interpolation and Boltzmann transport, 3 runs (16 atoms, 10 bands): from 16 s to 23 s (both of those: 1,509 irreducible k-points) on 4 vCPUs (AMD EPYC), summing to 56 s.", "BoltzTraP2, band interpolation and search for valleys (16 atoms, 10 bands, 498 irreducible k-points): 3 s on 4 vCPUs (AMD EPYC).", "Together these used 2.4 vCPU-hours."]}}